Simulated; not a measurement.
{"formula": "RbReF6", "space_group": "R-3m", "property": "effective masses", "method": {"name": "r²SCAN without spin–orbit coupling or phonons, as the bare bands' conductivity masses, averaged over each edge's carriers at 300 K", "program": "Our DFT code and BoltzTraP2 26.3.1"}, "notes": ["A carrier's mass is the harmonic mean over directions.", "The distance to the next band is the least at one k-point, among the states within 0.1 eV of the edge.", "The masses are averaged over magnetic domains.", "A density-of-states mass is that of one band with both spins which would hold as many carriers.", "Spin–orbit coupling on its heavy atoms can change the masses markedly.", "The moments are held in their order, which a real crystal may have lost at 300 K. Another order, even of nearly the same energy, can halve or double a heavy mass.", "Coordinates of k are in the reciprocal axes of the conventional cell.", "The remaining notes are on the crystal's structure and ground state.", "The magnetic orders were compared without spin–orbit coupling, which is strong on Re, and can change which is lowest.", "r²SCAN can choose the wrong magnetic order, or give one to a crystal that really has none."], "caution": "Some of these results are doubtful; see the notes after them.", "values": {"electron_mass_mₑ": 9.0, "electron_masses_by_direction_mₑ": {"in the ab plane": 8.6, "along c": 10}, "electron_density_of_states_mass_mₑ": 4.3, "effective_density_of_conduction_states_at_300_K_per_cm3": 2.2e+20, "conduction_bottom_at": "zone-boundary point k = (0.5, 0.5, 0)", "distance_to_the_next_conduction_band_of_its_spin_eV": 4.56, "distance_to_the_conduction_bottom_of_the_other_spin_eV": 0.82, "hole_mass_mₑ": 26, "hole_masses_by_direction_mₑ": {"in the ab plane": 24, "along c": 35}, "hole_density_of_states_mass_mₑ": 11, "effective_density_of_valence_states_at_300_K_per_cm3": 8.6e+20, "valence_top_at": "zone-boundary point k = (0.5, 0.5, 0)", "distance_to_the_next_valence_band_of_its_spin_eV": 0.0, "distance_to_the_valence_top_of_the_other_spin_eV": "over 3"}, "structure": {"cell": {"a": 7.731, "c": 7.671}, "sites": [["Rb", "3a", 0, 0, 0], ["Re", "3b", 0, 0, 0.5], ["F", "18h", 0.1135, 0.8865, 0.6468]], "relaxed_in": "r²SCAN", "starting_structure": "a calculated one, made by putting other elements into a structure from the Materials Project or the Crystallography Open Database and relaxing it with the learned potential PET-OMat"}, "ground_state": {"method": "r²SCAN", "program": "our DFT code", "energy_above_hull_meV_per_atom": 0, "magnetic_order": "ferromagnetic", "kind_of_order_is_decided_in_this_method": false}, "repeats": [{"of": "a calculation of effective masses", "report": ["Carrier masses, on the structure that our DFT code relaxed, by BoltzTraP2 on VASP's bands in r²SCAN without spin–orbit coupling, whose gap is 0.38 eV. They are averaged over the carriers in all of a band edge's valleys at 300 K, with one relaxation time, and over magnetic domains. Below, k is in the reciprocal axes of the conventional cell.", "Electrons, whose edge lies at the zone-boundary point k = (0.5, 0.5, 0): 8.57 mₑ in the ab plane and 10.0 along c, with a harmonic mean of 9.00. Their density-of-states mass, that of one band with both spins which would hold as many carriers as all their valleys do, is 4.24 mₑ. At the edge's own wavevector, the next band of its spin lies 4.62 eV higher. Among the states within 0.1 eV of the edge, that vertical distance falls to about 4.56 eV. The other spin's edge lies about 0.82 eV higher.", "Holes, whose edge lies at the zone-boundary point k = (0.5, 0.5, 0): 22.7 mₑ in the ab plane and 33.7 along c, with a harmonic mean of 25.4. Their density-of-states mass, that of one band with both spins which would hold as many carriers as all their valleys do, is 10.2 mₑ. At the edge's own wavevector, the next band of its spin lies 0.14 eV lower. Among the states within 0.1 eV of the edge, that vertical distance falls to about 0.01 eV. The other spin's edge lies about 3.53 eV lower.", "Each run chooses its own uniform k-mesh, which here has 384 points, so part of any difference from another run may be the mesh's."], "run_times": {"this_calculation": ["BoltzTraP2, band interpolation and Boltzmann transport (8 atoms, 3 bands, 200 irreducible k-points): 4 s on 4 vCPUs (Intel Xeon)."]}}], "notes_on_the_results": {"notes": ["Holes, whose edge lies at the zone-boundary point k = (0.5, 0.5, 0): 23.5 mₑ in the ab plane and 35.0 along c, with a harmonic mean of 26.4. Their density-of-states mass, that of one band with both spins which would hold as many carriers as all their valleys do, is 10.5 mₑ. At the edge's own wavevector, the next band of its spin lies 0.14 eV lower. Among the states within 0.1 eV of the edge, that vertical distance falls to zero. The other spin's edge lies about 3.57 eV lower.", "The gap of these bands, 0.34 eV, is well under HSE06's, 1.83, so their edges may be other states than the real ones, or have other shapes.", "The remaining notes are on the crystal's structure and ground state.", "The magnetic order is undecided, since the lowest states are too close to rank with confidence.", "A distortion to a lower symmetry strains the crystal by up to 2.0% and shifts atoms by up to 0.02 Å, which is averaged out in the structure that is given.", "Without a U, the gap in r²SCAN of a compound with moments on an open d shell can be several times too narrow."], "on_the_method": {"known_error": "We have no test on magnets or on bands as narrow as its electrons' and holes', whose masses depend strongly on the functional, and whose real carriers often hop as small polarons."}}, "run_times": {"this_property": ["Our DFT code, r²SCAN single point with band energies, 4 runs (8 atoms, 320 k-points, spin-polarised): from 7 s (bands at 119 k-points) to 23 s (bands at 320 k-points) on 16 vCPUs, summing to 69 s.", "BoltzTraP2, band interpolation and Boltzmann transport (8 atoms, 3 bands, 208 irreducible k-points): 5 s on 4 vCPUs (AMD EPYC).", "Together these used 19 vCPU-minutes."]}}